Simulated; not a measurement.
{"material": "amorphous Al₄₆Zr₃₈Hf₁₆ oxide", "nominal_atomic_percent": {"Al": 16.61, "Hf": 5.78, "O": 63.9, "Zr": 13.72}, "how_its_cells_were_made": "The learned potential PET-MAD-S 1.6 cooled 6 melts of about 99 atoms (starting temperature 3300 to 4300 K) at 73 to 94 K/ps, with its pressure corrected to DFT's, to 45% of their starting temperature, and then to 300 K in a few ps. VASP, in r²SCAN+rVV10 without spin, then relaxed each glass's atoms and volume at 0 K. Springs kept the hot anions from pairing. So fast a quench leaves more disorder than a real glass has, and the composition may really crystallise or unmix.", "cell": "Number 4 of 6. One cell's values scatter about the glass's.", "atoms_in_the_cell": {"Al": 16, "Hf": 6, "O": 64, "Zr": 14}, "structure": {"method": "A learned potential's quench, last relaxed in r²SCAN+rVV10 by our DFT code.", "cubic_cell_side_angstrom": 10.424, "positions_angstrom": {"Al": [[0.52, 10.18, 3.79], [3.87, 3.7, 3.03], [4.38, 3.29, 0.38], [0.49, 7.13, 2.63], [9.43, 8.01, 4.96], [1.88, 2.08, 2.53], [3.22, 6.68, 2.82], [6.69, 4.78, 2.06], [5.3, 10.36, 6.79], [9.52, 7.91, 9.34], [7.31, 6.84, 7.09], [3.9, 2.49, 5.51], [5.94, 1.13, 1.86], [6.19, 5.01, 9.29], [1.65, 9.88, 1.02], [7.66, 3.04, 0.01]], "Hf": [[10.19, 4.64, 1.28], [4.9, 8.68, 1.2], [8.36, 10.17, 6.52], [1.82, 6.75, 10.33], [7.4, 2.93, 6.81], [3.68, 9.99, 4.2]], "O": [[9.33, 4.07, 6.81], [6.06, 6.33, 8.22], [9.0, 9.75, 8.48], [3.66, 9.29, 7.61], [1.83, 9.7, 4.93], [7.38, 0.99, 2.82], [2.57, 7.47, 6.31], [0.67, 2.91, 8.27], [5.61, 8.35, 9.82], [6.67, 8.11, 2.33], [3.28, 9.74, 0.29], [5.06, 3.15, 4.2], [10.04, 6.31, 10.28], [1.81, 7.1, 3.79], [1.46, 4.74, 9.87], [5.51, 6.91, 5.84], [3.36, 2.39, 9.42], [6.45, 10.17, 0.9], [3.58, 7.08, 1.12], [8.16, 3.57, 1.96], [3.53, 5.26, 3.9], [4.56, 4.47, 9.52], [10.06, 8.53, 3.39], [5.31, 9.39, 5.24], [8.79, 6.75, 8.12], [0.35, 2.9, 2.21], [6.77, 0.98, 6.45], [9.79, 0.31, 2.4], [5.33, 3.21, 6.58], [3.74, 5.3, 6.64], [8.01, 7.08, 5.41], [1.5, 0.44, 7.79], [10.34, 6.55, 5.39], [10.06, 9.13, 6.13], [0.47, 4.17, 4.8], [7.16, 3.58, 8.72], [1.22, 5.28, 7.35], [5.33, 0.43, 8.57], [4.25, 8.11, 3.33], [4.97, 4.44, 1.82], [2.72, 2.47, 4.02], [6.88, 8.86, 7.32], [2.52, 3.06, 6.52], [10.37, 1.25, 4.68], [7.21, 4.99, 6.28], [6.75, 5.55, 3.68], [1.05, 0.64, 10.34], [7.99, 9.33, 4.53], [1.05, 8.26, 1.26], [3.15, 6.47, 8.88], [0.86, 8.11, 8.86], [1.44, 5.75, 1.75], [9.54, 5.87, 2.82], [9.17, 1.56, 7.12], [9.44, 3.53, 10.08], [8.24, 3.09, 4.78], [4.01, 0.81, 5.85], [8.19, 1.31, 10.01], [5.93, 2.39, 0.65], [4.62, 0.25, 2.55], [3.13, 2.85, 1.59], [8.57, 8.71, 0.26], [7.1, 5.02, 0.35], [1.88, 0.26, 2.61]], "Zr": [[0.48, 2.68, 6.18], [5.38, 4.88, 5.36], [3.19, 0.48, 9.01], [1.49, 9.0, 6.99], [8.2, 9.53, 2.06], [9.02, 2.09, 3.2], [2.81, 4.21, 8.32], [1.87, 5.74, 5.41], [10.08, 4.92, 8.54], [4.29, 7.29, 7.55], [6.37, 7.95, 4.32], [6.98, 9.82, 9.37], [8.9, 5.13, 4.88], [10.05, 1.35, 9.12]]}}, "density": {"method": "The volume that VASP's r²SCAN+rVV10 gave after the learned potential's quench.", "known_error": "It was 4% from the measured density (root mean square) in 45 oxide glasses and dense films.", "g_per_cm3": 5.58}, "thermal_conductivity": {"method": "Calculated by the harmonic theory of Allen and Feldman, in r²SCAN+rVV10 without spin, by our plane-wave PAW DFT code. That relaxed the cell's atoms again at its volume, to 0.003 eV/Å, and found its force constants by perturbation theory, at 500 eV and Γ. They were interpolated to 4×4×4 wavevectors, with the long-ranged forces of the Born charges. A mode's diffusivity sums its couplings to the others by the heat flux, and we gave that sum's delta function a Gaussian's standard deviation of 1.3 meV, which is four spacings of the lower half of the modes. The modes have Bose–Einstein statistics, and the structure is frozen at every temperature. Anharmonicity, the long free paths of sound waves, any electrons' heat and a film's interfaces are left out.", "known_error": "It usually reads low, and it failed its check on films. For about 55 bulk oxide glasses at room temperature, it gave a median 0.8 of the measured value, and 0.65 to 1.1 for eight in ten. About a quarter of those were measured as diffusivities, which we multiplied by our own heat capacities. For 19 oxide and nitride films the median was 0.8 too, but that range was 0.5 to 1.6, and it predicted the changes between one laboratory's films no better than assuming none. In–Zn and In–Ga–Zn oxides read 0.45 to 0.75, and no oxide of Hf or Zr could be checked. Other temperatures are nearly unchecked, and the cold values can be much lower still, as Si₃N₄'s was at 100 K.", "at_300_k_w_per_m_k": 1.04, "along_x_y_and_z_at_300_k_w_per_m_k": [1.05, 1.02, 1.04], "by_temperature_w_per_m_k": {"100 K": 0.427, "150 K": 0.648, "200 K": 0.819, "250 K": 0.945, "300 K": 1.04, "400 K": 1.15, "500 K": 1.22, "600 K": 1.26}}, "dielectric_response": {"method": "Perturbation theory in r²SCAN+rVV10 by our DFT code, on a shifted 2×2×2 mesh, with the ions' part from the harmonic modes at Γ. One soft mode can dominate that part in a cell.", "known_error": "These weren't themselves checked against measurements. In 356 oxide cells both constants were a median 2% above those of a method in VASP, whose static constant erred by about 25% against measured oxides. That one was 1.6 to 1.8 times too high for five of nine films with much La or Zr, and only 0.4 to 0.6 of the four highest measured constants, those of Nb₂O₅, SrTa₂O₆, LaLuO₃ and a bismuth borate.", "electronic_dielectric_constant": 4.02, "static_dielectric_constant": 18.3, "mean_born_charges_e": {"Al": 3.01, "Hf": 4.84, "O": -2.28, "Zr": 4.89}}, "run_times": ["r²SCAN+rVV10 relaxation, perturbation theory with a field and Allen–Feldman sums in our DFT code (100 atoms): 510 s on 16 vCPUs (AMD EPYC)."]}